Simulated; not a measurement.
{"what": "The passage of one Ar atom from the gas through hexagonal bilayer SiO₂ with no defect.", "series": ["Gases through hexagonal bilayer SiO₂ with no defect (the gas changes)", "Ar through openings in hexagonal bilayer SiO₂ (the opening changes)", "Ar through sheets with no defect (the sheet changes)"], "method": "Plane-wave PAW DFT in VASP 6.6.1, with Gaussian smearing of 0.01 eV, and a correction of the energy for the cell's dipole. Structures, and every value that names no other method, are from r²SCAN+rVV10 on Γ alone, at its own lattice constant. Structures, paths and vibrations are on quicker settings (450 eV, coarser grids and softer datasets), and the values under energies are single points at 500 eV. At each minimum and top the next lower total moment was tried too. So was the next higher, if the free guest and the empty sheet have that much, if moments were opposed, or if the gap for turning a spin was under 1.2 eV. Where a low-lying state had two or more unpaired electrons on separate atoms, one start with those opposed was tried as well. The values of HSE06+D3(BJ), rev-vdW-DF2, RPBE+D3(0) are single points at those structures, from r²SCAN+rVV10's lowest spin state and any of another total within 0.4 eV, and not their own minima or saddles. D3 is added by the library dftd3, with no three-body term. The periodic cell is neutral, with one guest, and the sheet free-standing, with no substrate or field. Spin is collinear, with no spin–orbit coupling. Energies are static, with no zero-point or thermal terms, except where they say so.", "search": "The learned potential PET-MAD-S 1.6 proposed the structures. It relaxed the gas from 36 random places and turns within the sheet, each at a fixed height and within 2.8 Å of the cell's middle, and from ten above it. From 3 of the lowest of those in which the gas and the sheet stayed whole, it pulled the gas out to both sides, which gave 3 whole ways through. r²SCAN+rVV10 followed the lowest from end to end, by our own optimiser: each image was relaxed across the path, with a spring to its proposed place, and the saddles of any highest humps were then converged with no spring. A saddle's order was tested only in the gas's own vibrations. Minima were relaxed in r²SCAN+rVV10 with every atom free and the cell fixed. No way was tried on which the gas comes out in pieces or changes atoms with the sheet, and reactions weren't searched for, so a lower route or minimum may exist.", "lab_check": "This kind missed four of its five marks against measurements, in r²SCAN+rVV10, one of them only for want of two rates. The barriers out of bilayer silica's cage for Ar, Kr and Xe are 1% under, 11% over and 22% over those that we infer from release temperatures on Ru (Zhong et al., Adv. Funct. Mater. 29, 1806583), so their rise from Ar to Xe is 57% too steep. Ten wells on graphene are 19% deeper in all than values scaled from graphite's, and neon's twice as deep. Three wells' heights are within 4%. Of twelve measured limits on rates through perfect sheets, ten are met, and for two we have no rate. We found no measured barrier for a known vacancy, boundary or hole, so those are unchecked.", "known_errors": "The search can miss a lower path or minimum. Eight random cases were searched again, harder and from another seed: seven gave the same within 2 meV, and one a top 16% higher. In cells 1.8 times as large, three cases on graphene and h-BN had tops and wells within 7%. The other functionals are at the main one's lattice constant, so part of their spread is strain. In graphene and h-BN, RPBE gains about 0.8 eV for each Å by which the sheet's bonds lengthen in all, which can be most of a low barrier, and rev-vdW-DF2 a third of that. On the chalcogenides that turns the relaxations' noise into up to 0.01 eV, or all of helium's well. ", "definitions": "Energies count from the free, relaxed gas and the empty sheet, unless they say otherwise. The path runs from above the sheet to below it. A height is that of the gas's centre of mass over the sheet's middle plane, as that lies about the opening. A well is a minimum in which the gas is whole, and none of its atoms lies within 1.2 times their covalent radii's sum of one of the sheet's. A minimum that fails that test counts as bonded, but for a noble gas's. The energy that is simply called the well's is that of the lowest before the path's first hump, or where the faces are alike, of any deeper one after its last, whose mirror image would come first. One within the opening is any between the first and last humps, and can lie outside the sheet. The contacts are the shortest, and the tightest for the atoms' covalent radii, and needn't be whole shells. An element's widening is the mean move, away from the gas and within the sheet's plane, of its atom that is nearest to the gas and any up to 0.3 Å further.", "empty_sheet": {"cell": "Si28O56", "lattice_constant_A": 5.261, "faces_are_alike": true, "widest_straight_channel_radius_to_the_nuclei_A": 2.61, "cell_moment_muB": 0, "gap_between_the_cells_levels_at_Γ_eV": {"r²SCAN+rVV10": 6.09, "HSE06+D3(BJ)": 7.34}}, "free_gas": {"moment_muB": 0}, "energies": {"top_over_the_free_gas_eV": {"r²SCAN+rVV10": 1.07, "HSE06+D3(BJ)": 1.2, "rev-vdW-DF2": 1.16, "RPBE+D3(0)": 1.44}, "well_over_the_free_gas_eV": {"r²SCAN+rVV10": -0.119, "HSE06+D3(BJ)": -0.114, "rev-vdW-DF2": -0.101, "RPBE+D3(0)": -0.1}, "well_within_the_opening_over_the_free_gas_eV": {"r²SCAN+rVV10": -0.032, "HSE06+D3(BJ)": 0.151, "rev-vdW-DF2": 0.098, "RPBE+D3(0)": 0.235}, "top_over_the_well_eV": {"r²SCAN+rVV10": 1.19, "HSE06+D3(BJ)": 1.32, "rev-vdW-DF2": 1.26, "RPBE+D3(0)": 1.54}, "top_over_the_well_within_the_opening_eV": {"r²SCAN+rVV10": 1.1, "HSE06+D3(BJ)": 1.05, "rev-vdW-DF2": 1.06, "RPBE+D3(0)": 1.21}}, "agreement": {"top_over_the_free_gas": "The 4 functionals span 0.37 eV (35% of r²SCAN+rVV10's value), and agree on the sign.", "well_over_the_free_gas": "The 4 functionals span 0.019 eV (16% of r²SCAN+rVV10's value), and agree on the sign."}, "the_gas's_vibrations_per_cm": {"about": "Harmonic, with the sheet held still, and negative where imaginary. Those under about 100 are within the noise.", "at_the_top": [244, 246], "along_the_path": -90}, "what_zero_point_energy_would_add_to_the_top_eV": 0.03, "rates": {"about": "Passages a second through one opening, from the gas at 1 bar, by harmonic transition-state theory with no tunnelling: the prefactor times exp(−top/kT). The prefactor has the ideal gas's free energy, and its vibrations and zero-point energy, free and at the top, with the sheet held still and soft or imaginary modes taken as at least 50 cm⁻¹. It counts one saddle, however many alike there are, and assumes that the opening is empty, so it's rough, by a factor of ten or more. A method whose rate would exceed that at which the gas arrives at the channel is left out.", "at_25_C": {"the_gas's_entropy_J_per_mol_K": 155, "log10_of_arrivals_per_s": 8.7, "log10_of_the_prefactor_per_s": 5.6, "log10_of_the_rate_per_s": {"r²SCAN+rVV10": -12.5, "HSE06+D3(BJ)": -14.7, "rev-vdW-DF2": -14.0, "RPBE+D3(0)": -18.7}, "spread_in_decades": 6.3}, "at_400_C": {"the_gas's_entropy_J_per_mol_K": 172, "log10_of_arrivals_per_s": 8.5, "log10_of_the_prefactor_per_s": 5.8, "log10_of_the_rate_per_s": {"r²SCAN+rVV10": -2.2, "HSE06+D3(BJ)": -3.2, "rev-vdW-DF2": -2.9, "RPBE+D3(0)": -5.0}, "spread_in_decades": 2.8}}, "well_before_the_top": {"height_A": 4.42, "closest_contacts_A": ["Ar to O 3.47", "Ar to O 3.47", "Ar to O 3.47", "Ar to O 3.49", "Ar to O 3.49", "Ar to O 3.49"], "bader_charge_e": 0.0, "largest_move_of_a_sheet_atom_A": 0.03, "cell_moment_muB": 0, "gap_between_the_cells_levels_at_Γ_eV": {"r²SCAN+rVV10": 6.09, "HSE06+D3(BJ)": 7.34}}, "well_within_the_opening": {"height_A": 0.0, "closest_contacts_A": ["Ar to O 3.09", "Ar to O 3.09", "Ar to O 3.09", "Ar to O 3.09", "Ar to O 3.09", "Ar to O 3.09", "Ar to Si 3.45", "Ar to Si 3.45", "Ar to Si 3.45", "Ar to Si 3.45", "Ar to Si 3.45", "Ar to Si 3.45"], "bader_charge_e": -0.01, "widening_A": {"O": 0.01, "Si": 0.01}, "largest_move_of_a_sheet_atom_A": 0.06, "cell_moment_muB": 0, "gap_between_the_cells_levels_at_Γ_eV": {"r²SCAN+rVV10": 6.18, "HSE06+D3(BJ)": 7.41}}, "top_of_the_path": {"height_A": 2.09, "closest_contacts_A": ["Ar to O 2.72", "Ar to O 2.72", "Ar to O 2.72", "Ar to O 2.72", "Ar to O 2.73", "Ar to O 2.73", "Ar to Si 3.10", "Ar to Si 3.10", "Ar to Si 3.10", "Ar to Si 3.10", "Ar to Si 3.10", "Ar to Si 3.10"], "bader_charge_e": -0.02, "widening_A": {"O": 0.09, "Si": 0.03}, "largest_move_of_a_sheet_atom_A": 0.12, "cell_moment_muB": 0, "gap_between_the_cells_levels_at_Γ_eV": {"r²SCAN+rVV10": 6.14, "HSE06+D3(BJ)": 7.39}, "energy_of_deforming_the_sheet_alone_eV": 0.17}, "path": {"about": "In r²SCAN+rVV10 on the quicker settings, with the smearing's entropy. Here energies count from the first image, in which the gas is already near the sheet, at about -0.08 eV from the free gas. The images include the saddles that were climbed. The others are only roughly relaxed, on springs, and can lie a few per cent over those. Of two humps that mirror each other only one was climbed. ", "images_height_A": [5.15, 4.61, 4.07, 3.53, 2.99, 2.45, 2.09, 1.36, 0.82, 0.28, -0.27, -0.81, -1.35, -1.89, -2.44, -2.98, -3.52, -4.06, -4.61, -5.15], "images_eV": [0.0, -0.03, -0.01, 0.19, 0.61, 1.05, 1.16, 0.79, 0.34, 0.08, 0.08, 0.34, 0.78, 1.13, 1.06, 0.62, 0.19, -0.01, -0.03, 0.0], "saddles": [{"height_A": 2.09, "eV": 1.16}]}, "structures": {"about": "Cartesian positions in Å, from r²SCAN+rVV10, of the guest and then of 24 of the sheet's atoms about its way.", "cell": [[13.154, 4.557, 0.0], [-10.523, 9.113, 0.0], [0.0, 0.0, 18.0]], "empty": ["Si 0.00 3.04 1.61", "Si 0.00 3.04 -1.61", "Si 2.63 1.52 1.61", "Si 2.63 1.52 -1.61", "O 1.33 2.30 2.15", "O 1.30 2.26 -2.15", "O 2.61 0.00 2.15", "O 2.65 0.00 -2.15", "O -1.30 2.26 2.15", "O -1.33 2.30 -2.15", "Si -2.63 -1.52 1.61", "O -2.63 -1.52 0.00", "O -1.30 -2.26 2.15", "O -1.33 -2.30 -2.15", "Si -2.63 1.52 1.61", "O -2.63 1.52 0.00", "Si -2.63 1.52 -1.61", "O -2.65 0.00 2.15", "O -2.61 0.00 -2.15", "Si 2.63 -1.52 1.61", "O 2.63 -1.52 0.00", "Si 2.63 -1.52 -1.61", "O 1.33 -2.30 2.15", "O 1.30 -2.26 -2.15"], "well_before_the_top": ["Ar 0.00 0.02 4.42", "Si 0.00 3.04 1.61", "Si 0.00 3.04 -1.61", "Si 2.63 1.52 1.61", "Si 2.63 1.52 -1.61", "O 1.31 2.27 2.15", "O 1.29 2.24 -2.15", "O 2.64 0.00 2.15", "O 2.68 0.00 -2.15", "O -1.32 2.28 2.15", "O -1.34 2.32 -2.15", "Si -2.63 -1.52 1.61", "O -2.63 -1.52 0.00", "O -1.32 -2.28 2.15", "O -1.34 -2.32 -2.15", "Si -2.63 1.52 1.61", "O -2.63 1.52 0.00", "Si -2.63 1.52 -1.61", "O -2.63 0.00 2.15", "O -2.58 0.00 -2.15", "Si 2.63 -1.52 1.61", "O 2.63 -1.52 0.00", "Si 2.63 -1.52 -1.61", "O 1.31 -2.27 2.15", "O 1.29 -2.24 -2.15"], "well_within_the_opening": ["Ar 0.00 0.00 0.00", "Si 0.00 3.05 1.61", "Si 0.00 3.05 -1.61", "Si 2.64 1.53 1.61", "Si 2.64 1.53 -1.61", "O 1.30 2.26 2.13", "O 1.31 2.27 -2.13", "O 2.65 0.00 2.13", "O 2.64 0.00 -2.13", "O -1.33 2.30 2.13", "O -1.32 2.28 -2.13", "Si -2.64 -1.53 1.61", "O -2.68 -1.55 0.00", "O -1.32 -2.30 2.13", "O -1.32 -2.29 -2.13", "Si -2.64 1.52 1.61", "O -2.68 1.54 0.00", "Si -2.64 1.52 -1.61", "O -2.61 0.00 2.13", "O -2.63 0.00 -2.13", "Si 2.64 -1.52 1.61", "O 2.68 -1.54 0.00", "Si 2.64 -1.52 -1.61", "O 1.31 -2.26 2.13", "O 1.31 -2.27 -2.13"], "top_of_the_path": ["Ar 0.00 0.00 2.09", "Si -0.01 3.07 1.62", "Si 0.00 3.04 -1.61", "Si 2.65 1.54 1.62", "Si 2.63 1.52 -1.61", "O 1.35 2.36 2.14", "O 1.29 2.24 -2.14", "O 2.72 0.01 2.14", "O 2.67 0.00 -2.14", "O -1.37 2.35 2.14", "O -1.34 2.31 -2.14", "Si -2.65 -1.54 1.62", "O -2.63 -1.53 0.01", "O -1.35 -2.36 2.14", "O -1.33 -2.32 -2.14", "Si -2.66 1.52 1.62", "O -2.64 1.51 0.01", "Si -2.63 1.52 -1.61", "O -2.72 -0.01 2.14", "O -2.59 0.00 -2.14", "Si 2.66 -1.52 1.62", "O 2.64 -1.51 0.01", "Si 2.63 -1.52 -1.61", "O 1.37 -2.35 2.14", "O 1.30 -2.24 -2.14"]}, "run_times": ["r²SCAN+rVV10 relaxations of the perfect sheet's unit in VASP, at eight lattice constants (12 atoms): 2,775 s on 8 vCPUs (AMD EPYC).", "r²SCAN+rVV10 relaxation in VASP, with any trials of other spin states, 5 runs (84 to 85 atoms): 387 to 1,450 s each on 16 vCPUs (AMD EPYC, Intel Xeon).", "a search for resting places and paths, by the learned potential PET-MAD-S 1.6 (85 atoms): 338 s on 8 vCPUs (AMD EPYC).", "r²SCAN+rVV10 relaxation of one image across its path, in VASP, 20 runs (85 atoms): 183 to 390 s each on 16 vCPUs (AMD EPYC, Intel Xeon).", "r²SCAN+rVV10 search for a saddle in VASP, with the guest's vibrations and any trials of other spin states there (85 atoms): 875 s on 16 vCPUs (AMD EPYC).", "single points in VASP, with any trials of other spin states, by r²SCAN+rVV10, rev-vdW-DF2, RPBE+D3(0), 4 runs (84 to 85 atoms): 644 to 1,076 s each on 16 vCPUs (AMD EPYC, Intel Xeon).", "single points in VASP, with any trials of other spin states, by r²SCAN+rVV10, HSE06+D3(BJ), 4 runs (84 to 85 atoms): 429 to 943 s each on 32 vCPUs (AMD EPYC, Intel Xeon).", "single points in VASP, with any trials of other spin states, by r²SCAN+rVV10 (84 atoms): 298 s on 16 vCPUs (AMD EPYC).", "single points in VASP, with any trials of other spin states, by r²SCAN+rVV10, rev-vdW-DF2, RPBE+D3(0) (1 atoms): 162 s on 8 vCPUs (AMD EPYC).", "single points in VASP, with any trials of other spin states, by r²SCAN+rVV10, HSE06+D3(BJ) (1 atoms): 128 s on 8 vCPUs (AMD EPYC).", "single points in VASP, with any trials of other spin states, by r²SCAN+rVV10 (1 atoms): 88 s on 8 vCPUs (AMD EPYC)."]}